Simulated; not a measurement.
{"formula": "Sr2Ag2TeSeF2", "space_group": "P4mm", "property": "large polarons", "method": {"name": "r²SCAN, by Fröhlich's model and Feynman's solution of it, from the band masses, the Born charges and the vibrations at Γ", "program": "dft", "known_error": "In our tests on six simple semiconductors and halides, the electrons' coupling lay within 20% of the value that follows from measurements in five (listed by Devreese, arXiv:cond-mat/0004497) and was half of it in CuCl (whose measured phonon we took from memory), and holes, edges of d or f bands and compounds of Pb, Bi or Po weren't tested."}, "notes": ["Spin–orbit coupling is left out. Where an edge is made of the levels of Te or Se, other than s levels, it can change that carrier's mass severalfold, and the other values change with the mass.", "Masses are in electron masses, at the polar phonons' energy from each band edge, and α is the Fröhlich coupling. The model leaves out short-range forces, which can trap a carrier whatever its α.", "The remaining notes are on the crystal's structure and ground state.", "r²SCAN puts Cu's and Ag's filled d levels too high, so such a compound's gap is typically 0.6 to 1.1 eV too narrow, and can close.", "With spin–orbit coupling a gap in r²SCAN is usually too narrow, so it needn't be nearer the real one than the gap without."], "structure": {"cell": {"a": 4.245, "c": 9.521}, "sites": [["Ag", "2c", 0.5, 0, 0], ["Sr", "1a", 0, 0, 0.3356], ["Sr", "1b", 0.5, 0.5, 0.6172], ["Te", "1a", 0, 0, 0.794], ["Se", "1b", 0.5, 0.5, 0.1902], ["F", "2c", 0.5, 0, 0.4791]], "relaxed_in": "r²SCAN", "starting_structure": "a calculated one from the Open Quantum Materials Database"}, "values": {"electron_frohlich_coupling": 1.5, "electron_polaron_binding_meV": 38, "electron_polaron_mass_m_e": 0.38, "hole_frohlich_coupling": null, "hole_polaron_binding_meV": null, "hole_polaron_mass_m_e": null, "mean_longitudinal_polar_phonon_meV": 25}, "ground_state": {"method": "r²SCAN", "program": "dft", "energy_above_hull_meV_per_atom": 17, "magnetic_order": "none"}, "notes_on_the_results": {"notes": ["ε∞ is 5.40 and ε₀ is 14.2, and 1/ε∞ − 1/ε₀, as a mean over directions, is 0.116. The longitudinal polar modes that screen most lie between 14 and 42 meV.", "Electrons, at Γ: the conductivity mass is 0.29, and α uses ⟨√m⟩² = 0.29. Summed over the polar modes, α is 1.50, and with a mean phonon of 25 meV the length √(ħ/2mω) is 22.9 Å. The polaron is bound by 38.4 meV, and its mass is 0.38.", "Holes, at Γ: their bands are flat in some direction, so they have no mass, and the model doesn't apply."]}, "run_times": {"this_property": ["r²SCAN DFPT Γ-point phonons, permittivity and Born charges with their ground state (8 atoms, 100 k-points, further k-points of its own for the field's response): 48 s on 16 vCPUs (Intel Xeon).", "r²SCAN single point with band energies (8 atoms, 64 k-points, bands at 49 k-points): 23 s on 4 vCPUs (Intel Xeon).", "Together these used 14 vCPU-minutes."]}}